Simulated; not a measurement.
{"formula": "Rb3Y2AcTe6", "space_group": "C2/m", "property": "orbital make-up of the electronic states", "method": {"name": "r²SCAN+rVV10, with Löwdin's projections of the states", "program": "our DFT code", "known_error": "In our tests on 61 crystals, our DFT code and VASP agreed within 0.05 eV on a centre and 1 point on a share nine times in ten, but another choice of orbitals often changes a share by 10 to 60% of itself, and typically moves a centre by 0.1 eV, or by 0.3 for an early metal's d and 0.7 for a metal's p."}, "notes": ["Our DFT code projects the states on free atoms' orbitals, made orthogonal by Löwdin's method, and our own script averages over energy, so counts and shares are approximate.", "A shell's centre is the mean energy of the middle 80% of its filled states, over all its element's atoms, and its marks are the means around their 10% and 90% points. Its count includes its share of the bonds, so a formally empty shell has one too.", "Energies are from the valence-band top, and states are counted down to −12 eV, or −17 for Rb 4p, Y 4d, Ac 6d, Te 5s and Te 5p. A shell may have gaps between its marks, so its centre is a mean and needn't be a level. Weight in a distant band can pull a mark far out, and the centre too.", "The shares of the highest filled and the lowest empty state are means over any states that are degenerate with them. Those within 0.3 eV can differ, since a flatter band nearby can outweigh that state.", "The rest of the states lies in shells that aren't named, such as most elements' outer s, or in no orbital, as between the atoms. Most metals' empty p shells aren't projected on, so their neighbours' counts and shares take in part of that weight.", "The d shells of Y and Ac are wide enough to take in part of the neighbours' states, so their weight in the filled states can be too high.", "The f shell of Ac is empty in the free atom, so its count is mixed in from other states, and its weight in the filled states depends much on the projection.", "These states are calculated without spin–orbit coupling, which would split Rb 4p and Te 5p.", "The remaining notes are on the crystal's structure and ground state.", "The gap in r²SCAN+rVV10 is typically 20 to 30% too narrow, by our tests.", "With spin–orbit coupling a gap in r²SCAN+rVV10 is usually too narrow, so it needn't be nearer the real one than the gap without."], "values": {"filled_shells": {"Rb 4p": {"electrons_per_atom": 6.0, "centre_eV": -10.96, "lower_mark_eV": -11.1, "upper_mark_eV": -10.5}, "Y 4d": {"electrons_per_atom": 1.7, "centre_eV": null, "lower_mark_eV": null, "upper_mark_eV": -1.0}, "Ac 6d": {"electrons_per_atom": 1.9, "centre_eV": null, "lower_mark_eV": null, "upper_mark_eV": -1.0}, "Ac 5f": {"electrons_per_atom": 0.4, "centre_eV": -2.26, "lower_mark_eV": -9.7, "upper_mark_eV": -0.4}, "Te 5s": {"electrons_per_atom": 1.7, "centre_eV": -9.78, "lower_mark_eV": -10.5, "upper_mark_eV": -9.5}, "Te 5p": {"electrons_per_atom": 4.8, "centre_eV": -1.42, "lower_mark_eV": -2.5, "upper_mark_eV": -0.5}}, "shares_within_0.3_eV_of_the_valence_band_top_percent": {"Te 5p": 91, "Ac 5f": 3, "Y 4d": 2, "Ac 6d": 1, "the rest": 2}, "shares_within_0.3_eV_of_the_conduction_band_bottom_percent": {"Y 4d": 51, "Ac 6d": 26, "Te 5p": 7, "Ac 5f": 1, "the rest": 16}, "shares_of_the_highest_filled_state_percent": {"Te 5p": 94, "Ac 5f": 4, "the rest": 1}, "shares_of_the_lowest_empty_state_percent": {"Y 4d": 51, "Ac 6d": 27, "Te 5p": 5, "the rest": 17}}, "structure": {"cell": {"a": 7.987, "b": 13.837, "c": 8.855, "beta": 107.57}, "sites": [["Rb", "2a", 0, 0, 0], ["Rb", "4g", 0, 0.3388, 0], ["Y", "4h", 0, 0.1674, 0.5], ["Ac", "2d", 0, 0.5, 0.5], ["Te", "4i", 0.2166, 0, 0.7049], ["Te", "8j", 0.2451, 0.3242, 0.7071]], "relaxed_in": "r²SCAN+rVV10", "starting_structure": "a calculated one from the Alexandria database"}, "ground_state": {"method": "r²SCAN+rVV10", "program": "our DFT code", "energy_above_hull_meV_per_atom": 11, "magnetic_order": "none"}, "notes_on_the_results": {"notes": ["Part of Y 4d lies far down, among the s bands, which pull its lower mark down to −8.2 eV, and can pull its centre too, which comes out at −2.10 eV, so neither is given as a value.", "Part of Ac 6d lies far down, among the s bands, which pull its lower mark down to −9.8 eV, and can pull its centre too, which comes out at −2.67 eV, so neither is given as a value.", "The highest energy at which Rb 4p holds most of the states is −10.81 eV, and the next band begins 0.35 eV above that."]}, "run_times": {"this_property": ["Our DFT code, r²SCAN+rVV10 single point with density of states (12 atoms, 48 k-points, 567-point k-mesh for the density of states): 99 s on 16 vCPUs (Intel Xeon)."]}}